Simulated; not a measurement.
{"property": "adsorption energy", "adsorbate": "F", "adsorbate_name": "fluorine atom", "adsorbate_formula": "F", "surface": "Co(0001), with a full layer of H in fcc hollows", "series": ["Adsorption of single atoms on Co(0001), with a full layer of H in fcc hollows, changing the element"], "definition": "The energy of the slab with one adsorbate, less those of the relaxed clean slab and the free adsorbate, so that a negative one means binding. It has no zero-point, thermal or spin–orbit term.", "method": "Plane-wave PAW DFT, with a dipole correction and Gaussian smearing of 0.2 eV, extrapolated to none. r²SCAN+rVV10 relaxed the slabs at a cutoff of 570 eV with a shifted 2×2 mesh, and their energies are single points with a shifted 3×3 mesh. rev-vdW-DF2, vdW-DF2 and RPBE each relaxed the lowest structure and its references again, with no search of its own (so a looser form may be lower in it) and with the slab scaled to its own lattice, at 510 eV (570 for vdW-DF2). The free adsorbate is in a box, at Γ with 0.01 eV of smearing. The DFT code's cutoffs are the middle of a smooth edge, and its single points have its search for lower electronic states. Its runs with the adsorbate are spin-polarised, with a free moment.", "slab": "The slab was cut from the bulk crystal, with 4 atomic layers. The lowest 2 are held at the bulk's places. Its cell has 64 Co and 16 H, and one adsorbate on one side, which is 1.19 per nm².", "search": "The learned potential PET-MAD with D3 and another learned potential proposed poses from 128 starts and 8 further moves. DFT took a few steps in 13 trials, and went on to relax 6. The search didn't look for reactions with the surface or for sites beneath it, which may lie lower. Starts were put in contact, so a barrier may lie between the gas and a structure here.", "known_errors": "This sort of face wasn't checked against measurements. On others r²SCAN+rVV10 mostly bound small adsorbates too strongly, with mean errors of 23% for atoms, radicals and CO on bare metals, 31% for other molecules there and 41% on bare conducting compounds. Against the RPA on its own structures, on Cu, Ru, Mo and TiN, r²SCAN+rVV10 bound molecules more strongly by 0.42 eV on average (44%, in 38 cases), and atoms and radicals by 0.45 eV (12%, in 17). rev-vdW-DF2 did so by 21% and 13%. In 70 random cases, two searches that were at least as thorough as this one differed by over 0.05 eV in five (by up to 1.2 eV, or about 50%), and in a sixth only one of them found a minimum with the molecule whole. So a lower structure is missed in a few per cent or more. In 25 cases, 1.3 to 2 times the area moved the energy by 0.02 eV on average (1%), and 0.19 at most. On ten metallic faces two more held layers moved CO's and O's energies by 0.06 eV on average (2%), and by 0.13 at most.", "adsorption_energy_eV": {"r²SCAN+rVV10": -3.33, "rev-vdW-DF2": -3.21, "vdW-DF2": -2.97, "RPBE": -2.78}, "the_same_from_half_of_F2_eV": {"r²SCAN+rVV10": -2.46, "rev-vdW-DF2": -2.03, "vdW-DF2": -2.05, "RPBE": -1.79}, "lower_product_from_another_start": {"about": "So in r²SCAN+rVV10 the whole adsorbate is at best metastable. The barrier to this wasn't calculated and may be high, and other products may lie lower.", "binding": "It has become HF (with H from the slab, with no bond to the surface). Within the slab 3 Co–H bonds opened.", "energy_from_the_same_zero_eV": {"r²SCAN+rVV10": -3.6, "rev-vdW-DF2": -3.65, "vdW-DF2": -3.49, "RPBE": -3.48}}, "in_r²SCAN+rVV10": {"geometry": {"about": "A bond here is a distance within 0.4 Å of the sum of two covalent radii, or 0.3 Å with H.", "binding": "It is bonded to 3 Co of the surface, in a hollow with an atom of the next layer beneath it. Within the slab 3 Co–H bonds formed.", "bonds_to_the_surface": {"adsorbate F to surface Co (which had 3 H among its neighbours)": {"ang": [2.06, 2.06, 2.07], "bond_index_ICOBI": [0.16, 0.16, 0.16]}}, "height_of_its_lowest_F_over_the_outermost_Co_ang": 1.58, "largest_move_in_the_slab_but_for_H_ang": {"Co": 0.11}, "shortest_distance_to_its_periodic_images_ang": 9.85}, "parts_of_the_energy_eV": {"straining_the_slab": 0.86, "joining_the_two_in_those_shapes": -4.19}, "rVV10's_term_within_the_whole_eV": -0.1, "bader_charges_e": {"net_on_the_adsorbate's_atoms": -0.7, "at_its_closest_bonds_before_and_after": {"surface Co (which had 3 H among its neighbours)": [0.28, 0.46]}}, "work_function_clean_and_covered_eV": [4.83, 5.09], "d_band_centre_of_the_clean_site_from_the_fermi_level_eV": {"Co": -2.04}, "moments_muB": {"free_adsorbate": 1.0, "clean_slab": 113.7, "slab_with_the_adsorbate": 113.5, "of_which_on_the_adsorbate_by_hirshfeld": 0.14, "sum_of_the_slab's_atoms'_sizes_clean_and_covered": [113.7, 113.4]}, "vibrations": {"about": "Harmonic and unscaled. The slab is fixed but for atoms bonded to the adsorbate (unless 6.5 or more times as heavy as their partner), so some modes are partly the slab's. The zero-point change is with all of it fixed. The adsorbed list has only modes with over 12% of their kinetic energy on the adsorbate. Modes against the surface are rough, and those under 100 cm⁻¹ aren't listed.", "adsorbed_per_cm": [404], "change_of_zero_point_energy_on_adsorption_eV": 0.05}, "other_relaxed_structures": [{"binding": "It is bonded to 3 Co of the surface, in a hollow with no atom of the next layer beneath it. Within the slab 1 Co–H bond opened and 2 Co–H bonds formed.", "closest_bonds": ["adsorbate F to surface Co (which had 3 H among its neighbours), 2.05 Å", "adsorbate F to surface Co (which had 3 H among its neighbours), 2.05 Å"], "energy_from_the_same_zero_eV": -3.17}], "structure": {"about": "In Å, from the slab's nearest atom, with z along the outward normal.", "cell_ang": [[9.853, 0.0, 0.0], [-4.927, 8.533, 0.0], [0.0, 0.0, 24.0]], "adsorbate": ["F 0.00 1.44 1.48"], "nearest_atoms_of_the_slab": ["Co 0.00 0.00 0.00", "Co 1.25 2.16 0.00", "Co -1.24 2.16 -0.01", "H 0.01 1.44 -1.08", "H -2.51 1.40 0.82", "H -1.22 3.63 0.82", "H 1.29 -0.71 0.82", "H 2.51 1.40 0.82", "H 1.23 3.64 0.83", "H -1.29 -0.72 0.83", "Co -2.50 -0.01 -0.13", "Co 0.00 4.33 -0.13", "Co 2.52 -0.01 -0.13", "Co 0.00 2.89 -2.10", "Co -1.25 0.71 -2.10", "Co 1.26 0.71 -2.10"]}}, "as_the_other_functionals_relaxed_it": {"rev-vdW-DF2": {"lattice_longer_by_percent": 0.4, "bond_from_its_F_to_Co_ang": 2.09}, "vdW-DF2": {"lattice_longer_by_percent": 3.6, "bond_from_its_F_to_Co_ang": 2.14}, "RPBE": {"lattice_longer_by_percent": 2.0, "bond_from_its_F_to_Co_ang": 2.13}}, "orbital_levels_from_the_vacuum_eV": {"about": "An empty level within 1.2 eV of the vacuum is left out.", "r²SCAN+rVV10": {"free_adsorbate": {"highest_filled": -10.74, "lowest_empty": -8.07}}}, "runs_below": "They are those on the slab with its adsorbate, and any that ran out of memory. The references' had like inputs, and are left out with their warnings. The first steps were stopped after six on purpose, which the DFT code can call a failure.", "run_times": ["relaxations with a learned potential, and not DFT (81 atoms): 8 s on one shared H100.", "search for poses with the learned potential PET-MAD-S 1.6.0 and D3 (81 atoms): 320 s on 16 vCPUs (Intel Xeon).", "r²SCAN+rVV10 first steps from several poses in the DFT code, 4 runs (81 atoms): 593 to 1,458 s each on 8 vCPUs (AMD EPYC, Intel Xeon).", "r²SCAN+rVV10 relaxation, 3 runs (81 atoms): 193 to 510 s each on 8 vCPUs (AMD EPYC, Intel Xeon).", "run in the DFT code that needed more memory: 492 s on 8 vCPUs (Intel Xeon).", "r²SCAN+rVV10 forces at displaced structures, for vibrations, in the DFT code (81 atoms): 2,863 s on 16 vCPUs (Intel Xeon).", "r²SCAN+rVV10 single point, 3 runs (81 atoms): 275 to 660 s each on 16 vCPUs (AMD EPYC, Intel Xeon).", "rev-vdW-DF2 relaxation, 2 runs (81 atoms): 134 to 231 s each on 8 vCPUs (AMD EPYC).", "rev-vdW-DF2 single point, 2 runs (81 atoms): 124 to 225 s each on 16 vCPUs (AMD EPYC, Intel Xeon).", "vdW-DF2 relaxation, 2 runs (81 atoms): 179 to 377 s each on 8 vCPUs (AMD EPYC).", "vdW-DF2 single point, 2 runs (81 atoms): 162 to 185 s each on 16 vCPUs (AMD EPYC).", "RPBE relaxation, 2 runs (81 atoms): 142 to 269 s each on 8 vCPUs (AMD EPYC, Intel Xeon).", "RPBE single point, 2 runs (81 atoms): 142 to 184 s each on 16 vCPUs (AMD EPYC, Intel Xeon)."]}